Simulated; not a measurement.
{"formula": "MgV4O8", "space_group": "Cm", "property": "orbital make-up of the electronic states", "method": {"name": "r²SCAN+U (U = 1 eV on V), with Löwdin's projections of the states", "program": "our DFT code", "known_error": "In our tests on eleven compounds of Cr to Ni, VASP's U, which acts on other orbitals than our DFT code's, gave the d states 1 to 9 points more of the valence edge, in one made the lowest empty state another band's, and moved the d states' centre up by up to 0.4 eV and the anion's p down by up to 0.6 in the five where those were compared, while another choice of orbitals often changes a share by 10 to 60% of itself."}, "notes": ["Our DFT code projects the states on free atoms' orbitals, made orthogonal by Löwdin's method, and our own script averages over energy, so counts and shares are approximate.", "A shell's centre is the mean energy of the middle 80% of its filled states, over all its element's atoms, and its marks are the means around their 10% and 90% points. Its count includes its share of the bonds, so a formally empty shell has one too.", "What a shell has below the lowest energy that is counted, as in the 2s bands of N, O and F, is left out, so its count can be short.", "Energies are from the valence-band top, and states are counted down to −12 eV. A shell may have gaps between its marks, so its centre is a mean and needn't be a level. Weight in a distant band can pull a mark far out, and the centre too.", "The U lowers the filled states of the shell that it acts on and raises the empty ones, so these figures depend on its size.", "The shares of the highest filled and the lowest empty state are means over any states that are degenerate with them. Those within 0.3 eV can differ, since a flatter band nearby can outweigh that state.", "The rest of the states lies in shells that aren't named, such as most elements' outer s, or in no orbital, as between the atoms. Most metals' empty p shells aren't projected on, so their neighbours' counts and shares take in part of that weight.", "The remaining notes are on the crystal's structure and ground state.", "In our tests on oxides, the gap in r²SCAN with a U missed measured ones by 0.5 eV on average, and was about as often too wide as too narrow.", "r²SCAN+U can choose the wrong magnetic order, or give one to a crystal that really has none."], "caution": "The crystal's structure or ground state is in some doubt; see the notes after the results.", "values": {"filled_shells": {"V 3d": {"electrons_per_atom": 3.0, "centre_eV": -3.39, "lower_mark_eV": -6.6, "upper_mark_eV": -0.3}, "O 2p": {"electrons_per_atom": 5.0, "centre_eV": -4.68, "lower_mark_eV": -6.6, "upper_mark_eV": -2.9}}, "shares_within_0.3_eV_of_the_valence_band_top_percent": {"V 3d": 83, "O 2p": 16, "the rest": 2}, "shares_within_0.3_eV_of_the_conduction_band_bottom_percent": {"V 3d": 88, "O 2p": 11, "the rest": 1}, "shares_of_the_highest_filled_state_percent": {"V 3d": 85, "O 2p": 14, "the rest": 1}, "shares_of_the_lowest_empty_state_percent": {"V 3d": 96, "O 2p": 4}, "other_spins_edge_below_the_valence_band_top_eV": 2.53, "other_spins_edge_above_the_conduction_band_bottom_eV": 1.34, "top_and_bottom_have_opposite_spins": false}, "structure": {"cell": {"a": 14.229, "b": 2.949, "c": 9.357, "beta": 130.42}, "sites": [["Mg", "2a", 0, 0, 0], ["V", "2a", 0.0178, 0, 0.7067], ["V", "2a", 0.2921, 0, 0.6288], ["V", "2a", 0.5064, 0, 0.3624], ["V", "2a", 0.8087, 0, -0.0021], ["O", "2a", 0.1303, 0, 0.454], ["O", "2a", 0.2014, 0, 0.9059], ["O", "2a", 0.4545, 0, 0.1014], ["O", "2a", 0.5038, 0, 0.854], ["O", "2a", 0.5192, 0, 0.5756], ["O", "2a", 0.8118, 0, 0.7912], ["O", "2a", 0.8349, 0, 0.551], ["O", "2a", 0.8808, 0, 0.2386]], "relaxed_in": "r²SCAN+U (U = 1 eV on V)", "starting_structure": "a calculated one from the Materials Project"}, "ground_state": {"method": "r²SCAN+U", "program": "our DFT code", "energy_above_hull_meV_per_atom": 95, "magnetic_order": "ferromagnetic"}, "notes_on_the_results": {"notes": ["The remaining notes are on the crystal's structure and ground state.", "Another structure of this formula, one from the Materials Project in space group C2/m, lies 28 meV per atom below the crystal.", "The electrons with a U may settle in several states, and this is the lowest that a search found in this cell."]}, "run_times": {"this_property": ["Our DFT code, r²SCAN+U single point with density of states (13 atoms, 10×10×10 k-mesh, 20×20×20 k-mesh for the density of states, spin-polarised): 8.7 min on 16 vCPUs (AMD EPYC)."]}}